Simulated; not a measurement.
{"formula": "NiCoFeF6", "space_group": "P4_2nm", "property": "Bader charges", "method": {"name": "r²SCAN+U (U = 2.4 eV on Ni, 2.3 eV on Co and 2.5 eV on Fe), with Bader's analysis of the density", "program": "our DFT code", "known_error": "In our tests on over 100 crystals, our DFT code's and VASP's mean charges of an element differed by 0.01 e in the median, and by about 0.3 e at most, in perchlorates, where our DFT code's match a calculation with all the electrons."}, "notes": ["A Bader charge is not an oxidation state: in a salt it's usually smaller, and in an alloy it also counts how the atoms share the space.", "Our own script averages the atoms' charges, and gives any maximum of the density on a bond between two like atoms of a non-metal or metalloid to those atoms.", "The remaining notes are on the crystal's structure and ground state.", "In our tests on five chlorides and bromides, the gap in r²SCAN with a U was up to 1.5 eV too narrow. We have tested no fluoride, whose gap may be several eV too narrow.", "r²SCAN+U can choose the wrong magnetic order, or give one to a crystal that really has none."], "structure": {"cell": {"a": 4.689, "c": 9.555}, "sites": [["Ni", "2a", 0, 0, 0], ["Co", "2a", 0, 0, 0.334], ["Fe", "2a", 0, 0, 0.6667], ["F", "4c", 0.1951, 0.1951, 0.1642], ["F", "4c", 0.1971, 0.1971, 0.839], ["F", "4c", 0.2001, 0.2001, 0.4974]], "relaxed_in": "r²SCAN+U (U = 2.4 eV on Ni, 2.3 eV on Co and 2.5 eV on Fe)", "starting_structure": "a calculated one from the Alexandria database"}, "values": {"mean_charges_e": {"Ni": 1.51, "Co": 1.56, "Fe": 1.61, "F": -0.78}, "mean_basin_volumes_Å3": {"Ni": 8.9, "Co": 9.3, "Fe": 9.7, "F": 12.9}}, "ground_state": {"method": "r²SCAN+U", "program": "our DFT code", "energy_above_hull_meV_per_atom": 3, "magnetic_order": "antiferromagnetic"}, "run_times": {"this_property": ["Our DFT code, r²SCAN+U single point with Bader charges (18 atoms, 192 k-points, spin-polarised): 58 s on 16 vCPUs (AMD EPYC)."]}}